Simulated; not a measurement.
{"formula": "Ag4V2O7", "space_group": "Pbca", "property": "a calculation that gave no result", "of": "relaxed structure and ground state", "method": {"name": "r²SCAN", "program": "ABINIT 10.8.3", "in_general": "The crystal is relaxed with density functional theory in ABINIT, a plane-wave PAW code, using r²SCAN, a meta-GGA functional, with spin. DFT starts from a learned potential's guess (PET-MAD or PET-OMat) where that lies near the starting structure, and from the starting structure too where the guess goes far. A few collinear magnetic orders are tried wherever a moment survives, and the relaxation keeps the starting symmetry unless such an order lowers it. All this is at 0 K, for perfectly ordered crystals, without zero-point energy, spin–orbit coupling, a Hubbard U or long-range dispersion forces. ABINIT's PAW files are the JTH set, which was made with PBE."}, "notes": ["Its times may leave out other runs that it had begun."], "structure": {"relaxed_in": null, "starting_structure": "a measured one from the Crystallography Open Database", "before_relaxation": {"space_group": "Pbca", "cell": {"a": 10.89, "b": 13.925, "c": 18.82}, "sites": [["Ag", "8c", 0.0009, 0.1409, 0.0898], ["Ag", "8c", 0.0018, 0.6235, 0.9165], ["Ag", "8c", 0.0091, 0.1146, 0.4176], ["Ag", "8c", 0.009, 0.1303, 0.9141], ["Ag", "8c", 0.2228, 0.1011, 0.6733], ["Ag", "8c", 0.2485, 0.1221, 0.3294], ["Ag", "8c", 0.2493, 0.1295, 0.8355], ["Ag", "8c", 0.2488, 0.1576, 0.161], ["V", "8c", 0.0142, 0.7493, 0.743], ["V", "8c", 0.0174, 0.0166, 0.2421], ["V", "8c", 0.2451, 0.0032, 0.9981], ["V", "8c", 0.2446, 0.7291, 0.5012], ["O", "8c", 0.01, 0.0818, 0.7089], ["O", "8c", 0.032, 0.622, 0.2105], ["O", "8c", 0.065, 0.5067, 0.3347], ["O", "8c", 0.085, 0.74, 0.324], ["O", "8c", 0.095, 0.6945, 0.6786], ["O", "8c", 0.127, 0.6926, 0.0009], ["O", "8c", 0.132, 0.0846, 0.0049], ["O", "8c", 0.144, 0.2381, 0.7584], ["O", "8c", 0.159, 0.5031, 0.0694], ["O", "8c", 0.168, 0.232, 0.4251], ["O", "8c", 0.168, 0.6114, 0.5003], ["O", "8c", 0.172, 0.0289, 0.2271], ["O", "8c", 0.172, 0.2333, 0.5783], ["O", "8c", 0.179, 0.5078, 0.9175]]}}, "notes_on_the_results": {"notes": ["Our own script stopped one of ABINIT's runs in the first step of its SCF, because its log had been silent for 30 minutes. It may only have been slow. That is listed as an error, though the stop was ours."]}, "run_times": {"this_calculation": ["The learned potential PET-OMat, first guess at the structure, which DFT may not use (208 atoms): 1.9 min on 4 vCPUs (AMD EPYC).", "ABINIT, r²SCAN single point, unfinished, 2 runs (208 atoms, 2 k-points, spin-polarised, light settings): 4.2 h each on 32 vCPUs (AMD EPYC).", "Together these used 270 vCPU-hours."]}}